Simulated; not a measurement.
{"material": "amorphous P₀.₈Hf₀.₂O₂.₄ on GaN", "family": "amorphous insulators on GaN and silicon carbide", "design": {"channel": "GaN", "host": "P", "guest": "Hf", "share": 0.2, "nitrogen": 0}, "what": "one periodic stack of amorphous P₀.₈Hf₀.₂O₂.₄ and GaN(0001), with two interfaces", "formula": "Ga120Hf7H18N120O93P28", "method": "Quenched from the melt with the learned potential PET-MAD, and partly relaxed in r²SCAN with the channel's inner planes held. The barriers use this stack's line-up, HSE06 edges for the channel, and dielectric-dependent PBE0 edges for the vibrating glass. The channel is two mirrored halves, whose backs are capped with hydrogen and face each other across a gap.", "check_against_measurements": {"summary": "Barriers for holes were compared with 18 photoemission values from three groups, mostly of simple oxides on GaN. A change of insulator within one group's values was 0.63 eV off, against 1.03 eV for predicting no change, but among the metal oxides alone it was hardly better than predicting no change. Barriers for electrons failed the same check (1.6 eV off, no better than no change), and oxynitrides, the interface's own dipole and the other properties are unchecked.", "properties": {"barrier for holes": {"bar": "missed, with an error in a change of 0.63 eV, where 0.5 was allowed and predicting no change gives 1.03", "least_change_taken_as_resolved": "0.65 eV"}}, "failed": {"barrier for electrons": "an error in a change of 1.63 eV, against a bar of 0.50 and 1.60 for predicting no change"}}, "known_limit": "Against 12 measured cases on GaN and SiC, ten of this method's conduction edges were within about 0.8 eV, as often high as low. MgO's was about 3 eV too low, and that of an oxide of Al and Ti 1.5 eV too high. So a change in the barrier for electrons between insulators was no better than predicting none.", "caveats": ["By our own rule, a cell is partly crystallised if its cations' strongest Bragg peak is over half a perfect crystal's. Glassy ones have 0.15 to 0.4 of it, and some lie between.", "The hybrid's gaps of these glasses can miss those of real films by about 2 eV either way. Silica's is 9.9 eV against a measured 8.9 (Afanas'ev and Stesmans, 2000), and MgO's barriers on GaN are 2.3 eV for holes and 0.1 for electrons, against a measured 1.2 and 2.8 (Supardan and colleagues, 2019)."], "quench_ps": 13.8, "partly_crystallised": false, "strongest_bragg_peak_of_the_cations": 0.329, "barriers_ev": {"electrons": 4.689, "holes": 1.248}, "r2scan_gap_at_one_k_point_ev": 0.708, "largest_force_left_ev_angstrom": 0.111, "structure_from_learned_potential": {"lattice_angstrom": [[9.567, 5.524, 0.0], [-9.567, 5.524, 0.0], [0.0, 0.0, 50.124]], "sites_fractional": [["Ga", 0.9992, 0.4999, 0.5592], ["Ga", 0.1688, 0.8321, 0.5595], ["Ga", 0.0034, 0.9991, 0.5557], ["Ga", 0.166, 0.3335, 0.5595], ["Ga", 0.3309, 0.6653, 0.5599], ["Ga", 0.3314, 0.1687, 0.5588], ["Ga", 0.4996, 0.4986, 0.5571], ["Ga", 0.6628, 0.8292, 0.5572], ["Ga", 0.4982, 0.9975, 0.5608], ["Ga", 0.6598, 0.3295, 0.5601], ["Ga", 0.8318, 0.6695, 0.5591], ["Ga", 0.835, 0.1592, 0.5596], ["N", 0.1642, 0.6633, 0.5461], ["N", 0.336, 0.0042, 0.5471], ["N", 0.1674, 0.1701, 0.5457], ["N", 0.3316, 0.4985, 0.5471], ["N", 0.4984, 0.8335, 0.5466], ["N", 0.4997, 0.3314, 0.5454], ["N", 0.6655, 0.6644, 0.5455], ["N", 0.832, 0.994, 0.5454], ["N", 0.6689, 0.1659, 0.549], ["N", 0.8277, 0.498, 0.5487], ["N", 0.0013, 0.8304, 0.5464], ["N", 0.9969, 0.33, 0.5476], ["Ga", 0.1667, 0.6665, 0.5078], ["Ga", 0.334, 0.0007, 0.5082], ["Ga", 0.1679, 0.1682, 0.5071], ["Ga", 0.3328, 0.5002, 0.5079], ["Ga", 0.4992, 0.8335, 0.5078], ["Ga", 0.5, 0.3327, 0.5072], ["Ga", 0.6668, 0.6664, 0.5071], ["Ga", 0.8328, 0.9993, 0.5069], ["Ga", 0.6666, 0.1662, 0.5086], ["Ga", 0.8322, 0.4995, 0.5084], ["Ga", 0.0007, 0.8323, 0.5075], ["Ga", 0.9996, 0.3329, 0.5081], ["N", 0.0, 0.5, 0.4952], ["N", 0.1667, 0.8333, 0.4952], ["N", 0.0, 0.0, 0.4952], ["N", 0.1667, 0.3333, 0.4952], ["N", 0.3333, 0.6667, 0.4952], ["N", 0.3333, 0.1667, 0.4952], ["N", 0.5, 0.5, 0.4952], ["N", 0.6667, 0.8333, 0.4952], ["N", 0.5, 0.0, 0.4952], ["N", 0.6667, 0.3333, 0.4952], ["N", 0.8333, 0.6667, 0.4952], ["N", 0.8333, 0.1667, 0.4952], ["Ga", 0.0, 0.5, 0.4561], ["Ga", 0.1667, 0.8333, 0.4561], ["Ga", 0.0, 0.0, 0.4561], ["Ga", 0.1667, 0.3333, 0.4561], ["Ga", 0.3333, 0.6667, 0.4561], ["Ga", 0.3333, 0.1667, 0.4561], ["Ga", 0.5, 0.5, 0.4561], ["Ga", 0.6667, 0.8333, 0.4561], ["Ga", 0.5, 0.0, 0.4561], ["Ga", 0.6667, 0.3333, 0.4561], ["Ga", 0.8333, 0.6667, 0.4561], ["Ga", 0.8333, 0.1667, 0.4561], ["N", 0.1667, 0.6667, 0.4434], ["N", 0.3333, 1.0, 0.4434], ["N", 0.1667, 0.1667, 0.4434], ["N", 0.3333, 0.5, 0.4434], ["N", 0.5, 0.8333, 0.4434], ["N", 0.5, 0.3333, 0.4434], ["N", 0.6667, 0.6667, 0.4434], ["N", 0.8333, 1.0, 0.4434], ["N", 0.6667, 0.1667, 0.4434], ["N", 0.8333, 0.5, 0.4434], ["N", 0.0, 0.8333, 0.4434], ["N", 1.0, 0.3333, 0.4434], ["Ga", 0.1667, 0.6667, 0.4043], ["Ga", 0.3333, 1.0, 0.4043], ["Ga", 0.1667, 0.1667, 0.4043], ["Ga", 0.3333, 0.5, 0.4043], ["Ga", 0.5, 0.8333, 0.4043], ["Ga", 0.5, 0.3333, 0.4043], ["Ga", 0.6667, 0.6667, 0.4043], ["Ga", 0.8333, 1.0, 0.4043], ["Ga", 0.6667, 0.1667, 0.4043], ["Ga", 0.8333, 0.5, 0.4043], ["Ga", 0.0, 0.8333, 0.4043], ["Ga", 1.0, 0.3333, 0.4043], ["N", 0.0, 0.5, 0.3915], ["N", 0.1667, 0.8333, 0.3915], ["N", 0.0, 0.0, 0.3915], ["N", 0.1667, 0.3333, 0.3915], ["N", 0.3333, 0.6667, 0.3915], ["N", 0.3333, 0.1667, 0.3915], ["N", 0.5, 0.5, 0.3915], ["N", 0.6667, 0.8333, 0.3915], ["N", 0.5, 0.0, 0.3915], ["N", 0.6667, 0.3333, 0.3915], ["N", 0.8333, 0.6667, 0.3915], ["N", 0.8333, 0.1667, 0.3915], ["Ga", 0.0, 0.5, 0.3525], ["Ga", 0.1667, 0.8333, 0.3525], ["Ga", 0.0, 0.0, 0.3525], ["Ga", 0.1667, 0.3333, 0.3525], ["Ga", 0.3333, 0.6667, 0.3525], ["Ga", 0.3333, 0.1667, 0.3525], ["Ga", 0.5, 0.5, 0.3525], ["Ga", 0.6667, 0.8333, 0.3525], ["Ga", 0.5, 0.0, 0.3525], ["Ga", 0.6667, 0.3333, 0.3525], ["Ga", 0.8333, 0.6667, 0.3525], ["Ga", 0.8333, 0.1667, 0.3525], ["N", 0.1667, 0.6667, 0.3397], ["N", 0.3333, 1.0, 0.3397], ["N", 0.1667, 0.1667, 0.3397], ["N", 0.3333, 0.5, 0.3397], ["N", 0.5, 0.8333, 0.3397], ["N", 0.5, 0.3333, 0.3397], ["N", 0.6667, 0.6667, 0.3397], ["N", 0.8333, 1.0, 0.3397], ["N", 0.6667, 0.1667, 0.3397], ["N", 0.8333, 0.5, 0.3397], ["N", 0.0, 0.8333, 0.3397], ["N", 1.0, 0.3333, 0.3397], ["H", 0.3333, 1.0, 0.3194], ["H", 0.1667, 0.1667, 0.3194], ["H", 0.3333, 0.5, 0.3194], ["H", 0.5, 0.8333, 0.3194], ["H", 0.6667, 0.6667, 0.3194], ["H", 0.6667, 0.1667, 0.3194], ["H", 0.8333, 0.5, 0.3194], ["H", 0.0, 0.8333, 0.3194], ["H", 1.0, 0.3333, 0.3194], ["Ga", 0.0052, 0.5124, 0.9993], ["Ga", 0.1778, 0.8376, 0.0021], ["Ga", 0.0221, 0.0056, 0.9989], ["Ga", 0.1655, 0.3368, 0.0002], ["Ga", 0.333, 0.6682, 0.0019], ["Ga", 0.328, 0.1612, 0.9973], ["Ga", 0.4981, 0.4991, 0.9997], ["Ga", 0.6617, 0.8277, 0.9968], ["Ga", 0.5011, 0.001, 0.9997], ["Ga", 0.6672, 0.3342, 0.0015], ["Ga", 0.8331, 0.6663, 0.9972], ["Ga", 0.8365, 0.1675, 0.9994], ["N", 0.1686, 0.6662, 0.0153], ["N", 0.3403, 0.0066, 0.0136], ["N", 0.1717, 0.1769, 0.0139], ["N", 0.3326, 0.498, 0.0137], ["N", 0.5037, 0.837, 0.0124], ["N", 0.4996, 0.3341, 0.0122], ["N", 0.669, 0.6674, 0.0114], ["N", 0.8389, 0.996, 0.0092], ["N", 0.6703, 0.1669, 0.0124], ["N", 0.8352, 0.5049, 0.0124], ["N", 0.0016, 0.8292, 0.0113], ["N", 0.9988, 0.3398, 0.0117], ["Ga", 0.1667, 0.6659, 0.0529], ["Ga", 0.3349, 0.0019, 0.052], ["Ga", 0.168, 0.1683, 0.052], ["Ga", 0.333, 0.4989, 0.052], ["Ga", 0.5009, 0.8341, 0.0515], ["Ga", 0.499, 0.3333, 0.0513], ["Ga", 0.6673, 0.6669, 0.0509], ["Ga", 0.834, 0.9985, 0.0503], ["Ga", 0.6671, 0.1664, 0.0516], ["Ga", 0.8344, 0.5017, 0.0514], ["Ga", 0.9995, 0.8321, 0.0511], ["Ga", 0.0003, 0.3349, 0.0512], ["N", 0.0, 0.5, 0.0646], ["N", 0.1667, 0.8333, 0.0646], ["N", 0.0, 0.0, 0.0646], ["N", 0.1667, 0.3333, 0.0646], ["N", 0.3333, 0.6667, 0.0646], ["N", 0.3333, 0.1667, 0.0646], ["N", 0.5, 0.5, 0.0646], ["N", 0.6667, 0.8333, 0.0646], ["N", 0.5, 0.0, 0.0646], ["N", 0.6667, 0.3333, 0.0646], ["N", 0.8333, 0.6667, 0.0646], ["N", 0.8333, 0.1667, 0.0646], ["Ga", 0.0, 0.5, 0.1036], ["Ga", 0.1667, 0.8333, 0.1036], ["Ga", 0.0, 0.0, 0.1036], ["Ga", 0.1667, 0.3333, 0.1036], ["Ga", 0.3333, 0.6667, 0.1036], ["Ga", 0.3333, 0.1667, 0.1036], ["Ga", 0.5, 0.5, 0.1036], ["Ga", 0.6667, 0.8333, 0.1036], ["Ga", 0.5, 0.0, 0.1036], ["Ga", 0.6667, 0.3333, 0.1036], ["Ga", 0.8333, 0.6667, 0.1036], ["Ga", 0.8333, 0.1667, 0.1036], ["N", 0.1667, 0.6667, 0.1164], ["N", 0.3333, 1.0, 0.1164], ["N", 0.1667, 0.1667, 0.1164], ["N", 0.3333, 0.5, 0.1164], ["N", 0.5, 0.8333, 0.1164], ["N", 0.5, 0.3333, 0.1164], ["N", 0.6667, 0.6667, 0.1164], ["N", 0.8333, 1.0, 0.1164], ["N", 0.6667, 0.1667, 0.1164], ["N", 0.8333, 0.5, 0.1164], ["N", 0.0, 0.8333, 0.1164], ["N", 1.0, 0.3333, 0.1164], ["Ga", 0.1667, 0.6667, 0.1554], ["Ga", 0.3333, 1.0, 0.1554], ["Ga", 0.1667, 0.1667, 0.1554], ["Ga", 0.3333, 0.5, 0.1554], ["Ga", 0.5, 0.8333, 0.1554], ["Ga", 0.5, 0.3333, 0.1554], ["Ga", 0.6667, 0.6667, 0.1554], ["Ga", 0.8333, 1.0, 0.1554], ["Ga", 0.6667, 0.1667, 0.1554], ["Ga", 0.8333, 0.5, 0.1554], ["Ga", 0.0, 0.8333, 0.1554], ["Ga", 1.0, 0.3333, 0.1554], ["N", 0.0, 0.5, 0.1682], ["N", 0.1667, 0.8333, 0.1682], ["N", 0.0, 0.0, 0.1682], ["N", 0.1667, 0.3333, 0.1682], ["N", 0.3333, 0.6667, 0.1682], ["N", 0.3333, 0.1667, 0.1682], ["N", 0.5, 0.5, 0.1682], ["N", 0.6667, 0.8333, 0.1682], ["N", 0.5, 0.0, 0.1682], ["N", 0.6667, 0.3333, 0.1682], ["N", 0.8333, 0.6667, 0.1682], ["N", 0.8333, 0.1667, 0.1682], ["Ga", 0.0, 0.5, 0.2073], ["Ga", 0.1667, 0.8333, 0.2073], ["Ga", 0.0, 0.0, 0.2073], ["Ga", 0.1667, 0.3333, 0.2073], ["Ga", 0.3333, 0.6667, 0.2073], ["Ga", 0.3333, 0.1667, 0.2073], ["Ga", 0.5, 0.5, 0.2073], ["Ga", 0.6667, 0.8333, 0.2073], ["Ga", 0.5, 0.0, 0.2073], ["Ga", 0.6667, 0.3333, 0.2073], ["Ga", 0.8333, 0.6667, 0.2073], ["Ga", 0.8333, 0.1667, 0.2073], ["N", 0.1667, 0.6667, 0.22], ["N", 0.3333, 1.0, 0.22], ["N", 0.1667, 0.1667, 0.22], ["N", 0.3333, 0.5, 0.22], ["N", 0.5, 0.8333, 0.22], ["N", 0.5, 0.3333, 0.22], ["N", 0.6667, 0.6667, 0.22], ["N", 0.8333, 1.0, 0.22], ["N", 0.6667, 0.1667, 0.22], ["N", 0.8333, 0.5, 0.22], ["N", 0.0, 0.8333, 0.22], ["N", 1.0, 0.3333, 0.22], ["H", 0.3333, 1.0, 0.2404], ["H", 0.1667, 0.1667, 0.2404], ["H", 0.3333, 0.5, 0.2404], ["H", 0.5, 0.8333, 0.2404], ["H", 0.6667, 0.6667, 0.2404], ["H", 0.6667, 0.1667, 0.2404], ["H", 0.8333, 0.5, 0.2404], ["H", 0.0, 0.8333, 0.2404], ["H", 1.0, 0.3333, 0.2404], ["O", 0.0383, 0.0298, 0.5924], ["O", 0.549, 0.0238, 0.752], ["P", 0.7476, 0.7646, 0.6115], ["O", 0.3361, 0.6206, 0.967], ["O", 0.3168, 0.2499, 0.8109], ["O", 0.0013, 0.5158, 0.5955], ["O", 0.2665, 0.1495, 0.6629], ["O", 0.2711, 0.5016, 0.7462], ["O", 0.2369, 0.3801, 0.6446], ["P", 0.1367, 0.7811, 0.6685], ["O", 0.1182, 0.8977, 0.6491], ["O", 0.2977, 0.2929, 0.744], ["O", 0.3122, 0.6522, 0.8541], ["Hf", 0.2774, 0.6064, 0.8966], ["O", 0.562, 0.105, 0.808], ["O", 0.0546, 0.2752, 0.7399], ["P", 0.4699, 0.1127, 0.9469], ["O", 0.3353, 0.2269, 0.5945], ["P", 0.6824, 0.1637, 0.6887], ["O", 0.4925, 0.5168, 0.9628], ["O", 0.6719, 0.8311, 0.6705], ["P", 0.66, 0.68, 0.6677], ["O", 0.924, 0.7512, 0.8639], ["O", 0.4567, 0.7139, 0.7716], ["O", 0.7235, 0.7156, 0.9166], ["O", 0.8293, 0.2498, 0.882], ["O", 0.0487, 0.9136, 0.8973], ["O", 0.7762, 0.6776, 0.6801], ["O", 0.5171, 0.483, 0.5936], ["P", 0.9396, 0.0514, 0.61], ["O", 0.6877, 0.4709, 0.9269], ["O", 0.2629, 0.4102, 0.8871], ["O", 0.1234, 0.2989, 0.9631], ["O", 0.1338, 0.7417, 0.8831], ["P", 0.473, 0.3418, 0.607], ["O", 0.6853, 0.0253, 0.6407], ["O", 0.3367, 0.6763, 0.5955], ["P", 0.7217, 0.3586, 0.937], ["O", 0.8145, 0.8351, 0.8286], ["O", 0.5972, 0.2173, 0.9271], ["Hf", 0.154, 0.0171, 0.9329], ["O", 0.0213, 0.1618, 0.6321], ["O", 0.2852, 0.9246, 0.6787], ["O", 0.0614, 0.4715, 0.8934], ["P", 0.2176, 0.2568, 0.8848], ["O", 0.4586, 0.8096, 0.8873], ["O", 0.1455, 0.3435, 0.5968], ["O", 0.8319, 0.2194, 0.6907], ["O", 0.1818, 0.7124, 0.6472], ["O", 0.8534, 0.9103, 0.6257], ["O", 0.9243, 0.2366, 0.7857], ["P", 0.2708, 0.02, 0.6567], ["P", 0.5974, 0.9129, 0.6614], ["P", 0.9634, 0.1531, 0.7658], ["P", 0.0121, 0.7587, 0.8881], ["O", 0.8278, 0.6673, 0.9588], ["P", 0.9329, 0.3384, 0.9015], ["O", 0.0949, 0.8115, 0.9403], ["O", 0.056, 0.1004, 0.7728], ["O", 0.7383, 0.3596, 0.9665], ["Hf", 0.3253, 0.8132, 0.6173], ["O", 0.0678, 0.1597, 0.8754], ["O", 0.4527, 0.194, 0.7468], ["Hf", 0.3659, 0.3615, 0.673], ["O", 0.7992, 0.001, 0.8561], ["O", 0.0399, 0.5856, 0.9639], ["O", 0.6264, 0.2059, 0.6641], ["Hf", 0.7102, 0.106, 0.7828], ["O", 0.2226, 0.6859, 0.9278], ["O", 0.8013, 0.2833, 0.6085], ["O", 0.4286, 0.6166, 0.9233], ["O", 0.7037, 0.2712, 0.7594], ["Hf", 0.9616, 0.9546, 0.8597], ["P", 0.4666, 0.6358, 0.9527], ["P", 0.2804, 0.1607, 0.8344], ["O", 0.4427, 0.2078, 0.9649], ["O", 0.8281, 0.7106, 0.5958], ["P", 0.1549, 0.7209, 0.9502], ["O", 0.6977, 0.9589, 0.8082], ["O", 0.5855, 0.298, 0.598], ["O", 0.3799, 0.0408, 0.6352], ["O", 0.3119, 0.9037, 0.8021], ["O", 0.5692, 0.7819, 0.8434], ["P", 0.9908, 0.1956, 0.9479], ["O", 0.9084, 0.6493, 0.9101], ["O", 0.8604, 0.4945, 0.6376], ["O", 0.0382, 0.7026, 0.6891], ["O", 0.3779, 0.0928, 0.8386], ["O", 0.4746, 0.3517, 0.6369], ["O", 0.2038, 0.8449, 0.5943], ["O", 0.4549, 0.9245, 0.8441], ["O", 0.52, 0.6027, 0.7301], ["P", 0.722, 0.8978, 0.8335], ["O", 0.8488, 0.0919, 0.5943], ["P", 0.7873, 0.6426, 0.9292], ["O", 0.5264, 0.0327, 0.9622], ["P", 0.3438, 0.1975, 0.7268], ["O", 0.231, 0.3697, 0.7021], ["O", 0.1646, 0.0353, 0.973], ["P", 0.5795, 0.1672, 0.7437], ["O", 0.1293, 0.0355, 0.8365], ["O", 0.8586, 0.3862, 0.9244], ["O", 0.9905, 0.0613, 0.9411], ["O", 0.5078, 0.5678, 0.6718], ["O", 0.5933, 0.9912, 0.6871], ["Hf", 0.6109, 0.1523, 0.6253], ["P", 0.9147, 0.43, 0.6196], ["O", 0.6655, 0.6701, 0.6347], ["P", 0.4327, 0.6153, 0.7505], ["O", 0.6028, 0.1882, 0.7122], ["P", 0.1149, 0.3284, 0.6264], ["O", 0.5961, 0.7777, 0.9612], ["O", 0.8568, 0.1684, 0.9621], ["O", 0.3139, 0.2445, 0.8622], ["O", 0.8184, 0.0598, 0.7531], ["O", 0.2436, 0.198, 0.9105], ["O", 0.9922, 0.262, 0.9203], ["O", 0.3496, 0.031, 0.9282], ["O", 0.4569, 0.8157, 0.6499], ["O", 0.5106, 0.9959, 0.5979], ["P", 0.4446, 0.7925, 0.8574], ["O", 0.2629, 0.8165, 0.9713], ["P", 0.4192, 0.0015, 0.8202], ["P", 0.2071, 0.3524, 0.7321], ["O", 0.2266, 0.0655, 0.7182], ["O", 0.4333, 0.2989, 0.704], ["O", 0.0237, 0.3915, 0.6347], ["O", 0.6545, 0.7959, 0.594]]}, "structure_after_r2scan": {"lattice_angstrom": [[9.567, 5.524, 0.0], [-9.567, 5.524, 0.0], [0.0, 0.0, 50.124]], "sites_fractional": [["Ga", 0.9974, 0.5, 0.5597], ["Ga", 0.1673, 0.8324, 0.5603], ["Ga", 0.002, 0.9998, 0.5563], ["Ga", 0.1644, 0.3337, 0.56], ["Ga", 0.3293, 0.6655, 0.5607], ["Ga", 0.3299, 0.1685, 0.5592], ["Ga", 0.498, 0.4988, 0.5578], ["Ga", 0.6608, 0.829, 0.5578], ["Ga", 0.4965, 0.9978, 0.5618], ["Ga", 0.6581, 0.33, 0.5605], ["Ga", 0.831, 0.6705, 0.5597], ["Ga", 0.8328, 0.1592, 0.5596], ["N", 0.1627, 0.6635, 0.5465], ["N", 0.3347, 0.0041, 0.5474], ["N", 0.1663, 0.1704, 0.546], ["N", 0.3303, 0.4988, 0.5475], ["N", 0.4971, 0.8339, 0.5471], ["N", 0.498, 0.3319, 0.5457], ["N", 0.664, 0.6644, 0.5459], ["N", 0.8305, 0.9939, 0.5456], ["N", 0.6672, 0.1662, 0.5492], ["N", 0.8265, 0.4989, 0.5488], ["N", 0.0001, 0.8314, 0.5468], ["N", 0.9956, 0.3302, 0.5477], ["Ga", 0.1666, 0.6666, 0.5081], ["Ga", 0.3339, 0.0007, 0.5084], ["Ga", 0.1677, 0.1683, 0.5073], ["Ga", 0.3326, 0.5003, 0.5081], ["Ga", 0.499, 0.8336, 0.5081], ["Ga", 0.4998, 0.3329, 0.5074], ["Ga", 0.6666, 0.6664, 0.5073], ["Ga", 0.8326, 0.9991, 0.5071], ["Ga", 0.6661, 0.1662, 0.5087], ["Ga", 0.8321, 0.4998, 0.5086], ["Ga", 0.0006, 0.8325, 0.5077], ["Ga", 0.9996, 0.3331, 0.5082], ["N", 0.0, 0.5, 0.4952], ["N", 0.1667, 0.8333, 0.4952], ["N", 0.0, 0.0, 0.4952], ["N", 0.1667, 0.3333, 0.4952], ["N", 0.3333, 0.6667, 0.4952], ["N", 0.3333, 0.1667, 0.4952], ["N", 0.5, 0.5, 0.4952], ["N", 0.6667, 0.8333, 0.4952], ["N", 0.5, 0.0, 0.4952], ["N", 0.6667, 0.3333, 0.4952], ["N", 0.8333, 0.6667, 0.4952], ["N", 0.8333, 0.1667, 0.4952], ["Ga", 0.0, 0.5, 0.4561], ["Ga", 0.1667, 0.8333, 0.4561], ["Ga", 0.0, 0.0, 0.4561], ["Ga", 0.1667, 0.3333, 0.4561], ["Ga", 0.3333, 0.6667, 0.4561], ["Ga", 0.3333, 0.1667, 0.4561], ["Ga", 0.5, 0.5, 0.4561], ["Ga", 0.6667, 0.8333, 0.4561], ["Ga", 0.5, 0.0, 0.4561], ["Ga", 0.6667, 0.3333, 0.4561], ["Ga", 0.8333, 0.6667, 0.4561], ["Ga", 0.8333, 0.1667, 0.4561], ["N", 0.1667, 0.6667, 0.4434], ["N", 0.3333, 1.0, 0.4434], ["N", 0.1667, 0.1667, 0.4434], ["N", 0.3333, 0.5, 0.4434], ["N", 0.5, 0.8333, 0.4434], ["N", 0.5, 0.3333, 0.4434], ["N", 0.6667, 0.6667, 0.4434], ["N", 0.8333, 1.0, 0.4434], ["N", 0.6667, 0.1667, 0.4434], ["N", 0.8333, 0.5, 0.4434], ["N", 0.0, 0.8333, 0.4434], ["N", 1.0, 0.3333, 0.4434], ["Ga", 0.1667, 0.6667, 0.4043], ["Ga", 0.3333, 1.0, 0.4043], ["Ga", 0.1667, 0.1667, 0.4043], ["Ga", 0.3333, 0.5, 0.4043], ["Ga", 0.5, 0.8333, 0.4043], ["Ga", 0.5, 0.3333, 0.4043], ["Ga", 0.6667, 0.6667, 0.4043], ["Ga", 0.8333, 1.0, 0.4043], ["Ga", 0.6667, 0.1667, 0.4043], ["Ga", 0.8333, 0.5, 0.4043], ["Ga", 0.0, 0.8333, 0.4043], ["Ga", 1.0, 0.3333, 0.4043], ["N", 0.0, 0.5, 0.3915], ["N", 0.1667, 0.8333, 0.3915], ["N", 0.0, 0.0, 0.3915], ["N", 0.1667, 0.3333, 0.3915], ["N", 0.3333, 0.6667, 0.3915], ["N", 0.3333, 0.1667, 0.3915], ["N", 0.5, 0.5, 0.3915], ["N", 0.6667, 0.8333, 0.3915], ["N", 0.5, 0.0, 0.3915], ["N", 0.6667, 0.3333, 0.3915], ["N", 0.8333, 0.6667, 0.3915], ["N", 0.8333, 0.1667, 0.3915], ["Ga", 0.0, 0.5, 0.3525], ["Ga", 0.1667, 0.8333, 0.3525], ["Ga", 0.0, 0.0, 0.3525], ["Ga", 0.1667, 0.3333, 0.3525], ["Ga", 0.3333, 0.6667, 0.3525], ["Ga", 0.3333, 0.1667, 0.3525], ["Ga", 0.5, 0.5, 0.3525], ["Ga", 0.6667, 0.8333, 0.3525], ["Ga", 0.5, 0.0, 0.3525], ["Ga", 0.6667, 0.3333, 0.3525], ["Ga", 0.8333, 0.6667, 0.3525], ["Ga", 0.8333, 0.1667, 0.3525], ["N", 0.1667, 0.6667, 0.3397], ["N", 0.3333, 1.0, 0.3397], ["N", 0.1667, 0.1667, 0.3397], ["N", 0.3333, 0.5, 0.3397], ["N", 0.5, 0.8333, 0.3397], ["N", 0.5, 0.3333, 0.3397], ["N", 0.6667, 0.6667, 0.3397], ["N", 0.8333, 1.0, 0.3397], ["N", 0.6667, 0.1667, 0.3397], ["N", 0.8333, 0.5, 0.3397], ["N", 0.0, 0.8333, 0.3397], ["N", 1.0, 0.3333, 0.3397], ["H", 0.3333, 1.0, 0.3194], ["H", 0.1667, 0.1667, 0.3194], ["H", 0.3333, 0.5, 0.3194], ["H", 0.5, 0.8333, 0.3194], ["H", 0.6667, 0.6667, 0.3194], ["H", 0.6667, 0.1667, 0.3194], ["H", 0.8333, 0.5, 0.3194], ["H", 0.0, 0.8333, 0.3194], ["H", 1.0, 0.3333, 0.3194], ["Ga", 0.004, 0.5105, 0.9998], ["Ga", 0.1765, 0.8361, 0.0018], ["Ga", 0.0212, 0.0037, 0.9991], ["Ga", 0.1654, 0.3354, 0.0006], ["Ga", 0.3318, 0.667, 0.002], ["Ga", 0.3275, 0.1593, 0.9976], ["Ga", 0.4972, 0.4975, 0.0001], ["Ga", 0.6601, 0.8255, 0.997], ["Ga", 0.5007, 0.9997, 0.0], ["Ga", 0.6667, 0.3326, 0.0015], ["Ga", 0.8321, 0.6645, 0.9975], ["Ga", 0.8363, 0.1666, 0.9995], ["N", 0.1679, 0.6652, 0.0154], ["N", 0.3393, 0.0044, 0.0137], ["N", 0.1713, 0.1749, 0.0141], ["N", 0.3323, 0.4969, 0.014], ["N", 0.5027, 0.8356, 0.0126], ["N", 0.4995, 0.333, 0.0124], ["N", 0.6684, 0.6661, 0.0117], ["N", 0.8381, 0.9946, 0.0093], ["N", 0.6702, 0.1659, 0.0126], ["N", 0.834, 0.5031, 0.0126], ["N", 0.0008, 0.8274, 0.0116], ["N", 0.9986, 0.3385, 0.012], ["Ga", 0.1667, 0.6659, 0.0529], ["Ga", 0.3346, 0.0016, 0.0519], ["Ga", 0.1681, 0.1683, 0.052], ["Ga", 0.3329, 0.4987, 0.0521], ["Ga", 0.5007, 0.834, 0.0515], ["Ga", 0.499, 0.3332, 0.0512], ["Ga", 0.6672, 0.6668, 0.0509], ["Ga", 0.8339, 0.9982, 0.0501], ["Ga", 0.6671, 0.1664, 0.0516], ["Ga", 0.8341, 0.5015, 0.0514], ["Ga", 0.9993, 0.8318, 0.0511], ["Ga", 0.0002, 0.3348, 0.0512], ["N", 0.0, 0.5, 0.0646], ["N", 0.1667, 0.8333, 0.0646], ["N", 0.0, 0.0, 0.0646], ["N", 0.1667, 0.3333, 0.0646], ["N", 0.3333, 0.6667, 0.0646], ["N", 0.3333, 0.1667, 0.0646], ["N", 0.5, 0.5, 0.0646], ["N", 0.6667, 0.8333, 0.0646], ["N", 0.5, 0.0, 0.0646], ["N", 0.6667, 0.3333, 0.0646], ["N", 0.8333, 0.6667, 0.0646], ["N", 0.8333, 0.1667, 0.0646], ["Ga", 0.0, 0.5, 0.1036], ["Ga", 0.1667, 0.8333, 0.1036], ["Ga", 0.0, 0.0, 0.1036], ["Ga", 0.1667, 0.3333, 0.1036], ["Ga", 0.3333, 0.6667, 0.1036], ["Ga", 0.3333, 0.1667, 0.1036], ["Ga", 0.5, 0.5, 0.1036], ["Ga", 0.6667, 0.8333, 0.1036], ["Ga", 0.5, 0.0, 0.1036], ["Ga", 0.6667, 0.3333, 0.1036], ["Ga", 0.8333, 0.6667, 0.1036], ["Ga", 0.8333, 0.1667, 0.1036], ["N", 0.1667, 0.6667, 0.1164], ["N", 0.3333, 1.0, 0.1164], ["N", 0.1667, 0.1667, 0.1164], ["N", 0.3333, 0.5, 0.1164], ["N", 0.5, 0.8333, 0.1164], ["N", 0.5, 0.3333, 0.1164], ["N", 0.6667, 0.6667, 0.1164], ["N", 0.8333, 1.0, 0.1164], ["N", 0.6667, 0.1667, 0.1164], ["N", 0.8333, 0.5, 0.1164], ["N", 0.0, 0.8333, 0.1164], ["N", 1.0, 0.3333, 0.1164], ["Ga", 0.1667, 0.6667, 0.1554], ["Ga", 0.3333, 1.0, 0.1554], ["Ga", 0.1667, 0.1667, 0.1554], ["Ga", 0.3333, 0.5, 0.1554], ["Ga", 0.5, 0.8333, 0.1554], ["Ga", 0.5, 0.3333, 0.1554], ["Ga", 0.6667, 0.6667, 0.1554], ["Ga", 0.8333, 1.0, 0.1554], ["Ga", 0.6667, 0.1667, 0.1554], ["Ga", 0.8333, 0.5, 0.1554], ["Ga", 0.0, 0.8333, 0.1554], ["Ga", 1.0, 0.3333, 0.1554], ["N", 0.0, 0.5, 0.1682], ["N", 0.1667, 0.8333, 0.1682], ["N", 0.0, 0.0, 0.1682], ["N", 0.1667, 0.3333, 0.1682], ["N", 0.3333, 0.6667, 0.1682], ["N", 0.3333, 0.1667, 0.1682], ["N", 0.5, 0.5, 0.1682], ["N", 0.6667, 0.8333, 0.1682], ["N", 0.5, 0.0, 0.1682], ["N", 0.6667, 0.3333, 0.1682], ["N", 0.8333, 0.6667, 0.1682], ["N", 0.8333, 0.1667, 0.1682], ["Ga", 0.0, 0.5, 0.2073], ["Ga", 0.1667, 0.8333, 0.2073], ["Ga", 0.0, 0.0, 0.2073], ["Ga", 0.1667, 0.3333, 0.2073], ["Ga", 0.3333, 0.6667, 0.2073], ["Ga", 0.3333, 0.1667, 0.2073], ["Ga", 0.5, 0.5, 0.2073], ["Ga", 0.6667, 0.8333, 0.2073], ["Ga", 0.5, 0.0, 0.2073], ["Ga", 0.6667, 0.3333, 0.2073], ["Ga", 0.8333, 0.6667, 0.2073], ["Ga", 0.8333, 0.1667, 0.2073], ["N", 0.1667, 0.6667, 0.22], ["N", 0.3333, 1.0, 0.22], ["N", 0.1667, 0.1667, 0.22], ["N", 0.3333, 0.5, 0.22], ["N", 0.5, 0.8333, 0.22], ["N", 0.5, 0.3333, 0.22], ["N", 0.6667, 0.6667, 0.22], ["N", 0.8333, 1.0, 0.22], ["N", 0.6667, 0.1667, 0.22], ["N", 0.8333, 0.5, 0.22], ["N", 0.0, 0.8333, 0.22], ["N", 1.0, 0.3333, 0.22], ["H", 0.3333, 1.0, 0.2404], ["H", 0.1667, 0.1667, 0.2404], ["H", 0.3333, 0.5, 0.2404], ["H", 0.5, 0.8333, 0.2404], ["H", 0.6667, 0.6667, 0.2404], ["H", 0.6667, 0.1667, 0.2404], ["H", 0.8333, 0.5, 0.2404], ["H", 0.0, 0.8333, 0.2404], ["H", 1.0, 0.3333, 0.2404], ["O", 0.0319, 0.035, 0.5929], ["O", 0.5435, 0.0356, 0.7544], ["P", 0.7449, 0.7665, 0.612], ["O", 0.3319, 0.6142, 0.9675], ["O", 0.3248, 0.2434, 0.8117], ["O", 0.9937, 0.514, 0.5959], ["O", 0.2664, 0.1475, 0.6665], ["O", 0.2451, 0.4876, 0.7465], ["O", 0.2329, 0.3758, 0.6448], ["P", 0.1261, 0.7763, 0.6687], ["O", 0.1113, 0.899, 0.6507], ["O", 0.2961, 0.2941, 0.7452], ["O", 0.3112, 0.6448, 0.854], ["Hf", 0.2724, 0.5985, 0.8965], ["O", 0.5718, 0.1091, 0.8106], ["O", 0.0441, 0.2526, 0.7401], ["P", 0.4689, 0.1094, 0.9472], ["O", 0.333, 0.2238, 0.5949], ["P", 0.6811, 0.1667, 0.6897], ["O", 0.4889, 0.5124, 0.9632], ["O", 0.6616, 0.8304, 0.6712], ["P", 0.6508, 0.6798, 0.6687], ["O", 0.9224, 0.7453, 0.8638], ["O", 0.4155, 0.7131, 0.77], ["O", 0.7158, 0.7092, 0.9176], ["O", 0.8245, 0.2336, 0.8832], ["O", 0.0419, 0.9079, 0.8975], ["O", 0.7596, 0.6742, 0.6833], ["O", 0.5101, 0.4822, 0.5946], ["P", 0.9315, 0.0548, 0.6102], ["O", 0.6845, 0.4659, 0.9276], ["O", 0.2583, 0.4035, 0.8879], ["O", 0.1226, 0.2929, 0.9639], ["O", 0.1313, 0.7382, 0.8846], ["P", 0.4701, 0.3405, 0.6073], ["O", 0.6759, 0.0255, 0.6415], ["O", 0.3315, 0.6772, 0.5963], ["P", 0.7208, 0.3542, 0.937], ["O", 0.8116, 0.8263, 0.8284], ["O", 0.5954, 0.2122, 0.9274], ["Hf", 0.1506, 0.0114, 0.9328], ["O", 0.0108, 0.1647, 0.6325], ["O", 0.2726, 0.9154, 0.6805], ["O", 0.0558, 0.4651, 0.8923], ["P", 0.2164, 0.2512, 0.8851], ["O", 0.4519, 0.8039, 0.8878], ["O", 0.1413, 0.3445, 0.5971], ["O", 0.83, 0.2189, 0.6911], ["O", 0.1739, 0.7117, 0.6471], ["O", 0.8477, 0.9142, 0.6261], ["O", 0.9232, 0.2132, 0.7872], ["P", 0.2647, 0.0163, 0.659], ["P", 0.5886, 0.9137, 0.6623], ["P", 0.9532, 0.1292, 0.7657], ["P", 0.0079, 0.7534, 0.8883], ["O", 0.8244, 0.6633, 0.9591], ["P", 0.9305, 0.3315, 0.9012], ["O", 0.0918, 0.8062, 0.9403], ["O", 0.0429, 0.0721, 0.7718], ["O", 0.7383, 0.3551, 0.9665], ["Hf", 0.3194, 0.8145, 0.6177], ["O", 0.0668, 0.1523, 0.8758], ["O", 0.4827, 0.2348, 0.749], ["Hf", 0.3618, 0.3611, 0.6741], ["O", 0.8011, 0.996, 0.8559], ["O", 0.0347, 0.5823, 0.9647], ["O", 0.6233, 0.2099, 0.6654], ["Hf", 0.7085, 0.0997, 0.7843], ["O", 0.2143, 0.6718, 0.9283], ["O", 0.7973, 0.2859, 0.6122], ["O", 0.4239, 0.6114, 0.9236], ["O", 0.7225, 0.278, 0.7609], ["Hf", 0.9636, 0.9496, 0.859], ["P", 0.4625, 0.6308, 0.9529], ["P", 0.2872, 0.1568, 0.8354], ["O", 0.4442, 0.2053, 0.9656], ["O", 0.8268, 0.7143, 0.5964], ["P", 0.1503, 0.7144, 0.9502], ["O", 0.689, 0.9471, 0.8088], ["O", 0.5851, 0.3007, 0.598], ["O", 0.3755, 0.0386, 0.6377], ["O", 0.317, 0.9165, 0.8026], ["O", 0.5711, 0.7756, 0.8455], ["P", 0.9906, 0.1932, 0.9481], ["O", 0.9033, 0.6458, 0.9104], ["O", 0.8664, 0.5063, 0.639], ["O", 0.0252, 0.6938, 0.6887], ["O", 0.3865, 0.0924, 0.8415], ["O", 0.4715, 0.3448, 0.6372], ["O", 0.1959, 0.8466, 0.5952], ["O", 0.455, 0.9162, 0.8438], ["O", 0.4829, 0.6277, 0.7251], ["P", 0.7201, 0.8893, 0.8339], ["O", 0.8389, 0.0936, 0.5947], ["P", 0.7822, 0.6374, 0.9296], ["O", 0.5238, 0.0289, 0.9628], ["P", 0.3632, 0.2147, 0.7289], ["O", 0.2209, 0.3571, 0.7024], ["O", 0.1626, 0.0307, 0.9731], ["P", 0.5925, 0.1832, 0.7457], ["O", 0.1366, 0.0303, 0.8376], ["O", 0.8566, 0.3822, 0.9238], ["O", 0.9881, 0.0575, 0.9416], ["O", 0.4977, 0.5671, 0.6707], ["O", 0.5882, 0.9937, 0.6881], ["Hf", 0.6036, 0.1544, 0.6269], ["P", 0.9134, 0.435, 0.6211], ["O", 0.6695, 0.6739, 0.6357], ["P", 0.3977, 0.6239, 0.7476], ["O", 0.6082, 0.194, 0.7139], ["P", 0.1116, 0.3308, 0.6267], ["O", 0.5906, 0.7726, 0.9618], ["O", 0.8574, 0.1679, 0.9625], ["O", 0.3157, 0.2432, 0.8628], ["O", 0.8057, 0.043, 0.7537], ["O", 0.2426, 0.194, 0.9111], ["O", 0.9977, 0.2658, 0.921], ["O", 0.3463, 0.0266, 0.9292], ["O", 0.4471, 0.8172, 0.6512], ["O", 0.5028, 0.9971, 0.5988], ["P", 0.4424, 0.7852, 0.8579], ["O", 0.2595, 0.8104, 0.9712], ["P", 0.4252, 0.0044, 0.8214], ["P", 0.1958, 0.3407, 0.7325], ["O", 0.2628, 0.0727, 0.7213], ["O", 0.4427, 0.3195, 0.7057], ["O", 0.0272, 0.4006, 0.6355], ["O", 0.6491, 0.7948, 0.5947]]}, "definitions": "The barrier for holes is the channel's valence edge less the insulator's, and that for electrons is the insulator's conduction edge less the channel's. By our own rule, the glass's valence edge passes over one filled level for every 20 anions, which in oxides usually puts it 0.2 to 0.7 eV under the highest, and with nitrogen can put it further. Its conduction edge passes over up to as many empty levels that are spread over fewer than ten atoms.", "run_times": ["r²SCAN and HSE06 on the channel's crystal (4 atoms): 11 s on 16 vCPUs (Intel Xeon).", "melt, quench and vibrations of the glass with PET-MAD, 6 runs (102 atoms): 901 to 1,815 s each on 4 vCPUs (AMD EPYC, Intel Xeon).", "r²SCAN relaxation of the glass in the DFT code, 6 runs (102 atoms): 179 to 1,545 s each on 16 vCPUs (AMD EPYC, Intel Xeon).", "levels of the glass in the DFT code, once with HSE06 and twice with dielectric-dependent PBE0, 6 runs (102 atoms): 426 to 597 s each on 16 vCPUs (Intel Xeon).", "melt and quench of the insulator on the channel with PET-MAD, 10 runs (296 atoms): 1,291 to 1,696 s each on 16 vCPUs (AMD EPYC, Intel Xeon).", "r²SCAN relaxation of the stack in the DFT code, 10 runs (386 atoms): 593 to 1,835 s each on 16 vCPUs (AMD EPYC, Intel Xeon)."]}